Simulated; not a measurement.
{"formula": "YbNiGe2", "space_group": "Immm", "property": "optical response and colour of a metal", "method": {"name": "r²SCAN", "program": "dft", "known_error": "In our tests on 21 metals, its reflectance near 633 nm missed the measured one by 4 percentage points in the median, but by 19 to 28 in copper, TiN and AuAl₂, and in an earlier test by 38 in VN."}, "notes": ["The spectrum is that of independent particles, without local fields or spin–orbit coupling. The free electrons' damping isn't calculated, but taken as 0.1 eV. The transitions between bands are smeared by 0.1 eV, and their lifetimes, which would smooth peaks and dips, are left out.", "A reflectance is a flat surface's at normal incidence, and the colour is that of its mirror reflection in daylight. They and ε are means over polarisations. The film is free-standing and has that mean ε, and the sunlight is AM1.5G. The sphere is far smaller than the wavelength, and a value for a range is a mean over photon energy.", "Correlation, which makes the electrons of a narrow f band heavier, is left out, so the real plasma energies are probably lower. r²SCAN misplaces the f levels of Yb, so the transitions from or to them are unreliable.", "The lowest plasmon is taken as the first energy at which ε₁ rises through zero with an ε₂ under 2, or under 5 if that zero is sharp. The strongest peak of energy loss can lie far higher. Over 8 eV ε₁ often grazes zero, so the plasmon can be many eV wide, and another zero could have counted. Its energy hasn't been tested against measurement.", "The remaining notes are on the crystal's structure and ground state.", "A real form can lie above another if it is made at high pressure or temperature. DFT can also misrank two forms, as r²SCAN puts rutile above anatase, and hcp Co above bcc.", "r²SCAN binds trivalent Yb too weakly, by about 0.6 eV for each Yb atom beyond its usual error, and divalent YbCl₂ by 0.4, in our tests against measurement. It also puts Yb's filled 4f levels too high, which narrows the gap of a compound of divalent Yb or closes it."], "caution": "The crystal's structure or ground state is in some doubt; see the notes after the results.", "values": {"unscreened_plasma_energy_of_free_electrons_eV": 2.79, "least_unscreened_plasma_energy_over_polarisations_eV": 1.87, "polarisation_of_plasmon_and_onset": "along a", "lowest_plasmon_eV": 16.17, "interband_onset_eV": null, "reflectance_percent": {"450 nm": 45, "550 nm": 48, "633 nm": 51, "650 nm": 52}, "permittivity_at_633_nm": {"ε1": -0.01, "ε2": 17}, "interband_ε2": {"0.5 eV": 69, "0.75 eV": 55, "1 eV": 31, "1.25 eV": 27, "1.5 eV": 23, "2 eV": 17, "3 eV": 12, "5 eV": 10}, "plasmonic_quality_−ε1/ε2_at_633_nm": 0.0, "colour_CIELAB": {"L*": 75, "a*": 2, "b*": 4, "C*": 5}, "sunlight_absorbed_by_an_opaque_piece_percent": 45, "daylight_through_a_10_nm_film_percent": 30, "width_of_hyperbolic_range_eV": 0.0, "absorption_of_a_small_sphere_in_water_um2_per_um3": {"400 to 700 nm": 16, "700 to 1350 nm": 6.0}, "mean_interband_ε2_from_800_to_2500_nm": 39}, "structure": {"cell": {"a": 4.18, "b": 8.505, "c": 15.626}, "sites": [["Yb", "4g", 0, 0.2393, 0], ["Yb", "4i", 0, 0, 0.2057], ["Ni", "8l", 0, 0.25, 0.3514], ["Ge", "4i", 0, 0, 0.4185], ["Ge", "4j", 0.5, 0, 0.0781], ["Ge", "8l", 0, 0.3422, 0.1957]], "relaxed_in": "r²SCAN", "starting_structure": "a measured one from the Crystallography Open Database"}, "ground_state": {"method": "r²SCAN", "program": "dft", "energy_above_hull_meV_per_atom": 19, "magnetic_order": "none"}, "notes_on_the_results": {"notes": ["The free electrons' plasma energy is 2.79 eV (3.7 along a, 1.9 along b and 2.4 along c). The plasmon is given for light polarised along a, where the crystal conducts best. That polarisation's ε₁ first rises through zero at 1.59 eV, but with an ε₂ of 15 that is too damped to count as a plasmon. The lowest zero that is sharp, or has little loss, is the plasmon at 16.17 eV.", "For light polarised along a, the ε₂ of the transitions between bands is already over 1 at 0.3 eV, the lowest energy that is looked at, so no onset is given. A clear window, in which it stays under 1 just above the plasmon, is looked for only where the plasmon lies under 5 eV.", "At 633 nm, by axis, ε is 2.7 + 14i along a, 2.8 + 20i along b and −5.5 + 17i along c. Depending on the polarisation, it reflects 45% along a, 52% along b and 58% along c, a contrast of 14 points by the unrounded values.", "The absorption of a small sphere of it in water has no strong, clear peak between 0.5 and 5 eV, but rises to 53 μm² per μm³ by 5 eV. The sphere's plasmon needs ε₁ near −3.5 and a small ε₂.", "From 0.82 eV to 2.67 eV, ε₁ is negative for one polarisation and positive for another, and that is the widest of several such stretches. But to count as hyperbolic it has to be larger in size than ε₂ in both, and no such range is 0.05 eV wide. Within that stretch it comes nearest at 1.15 eV, where ε is −10 + 21i along a, 7.8 + 29i along b and −8.8 + 37i along c.", "The remaining notes are on the crystal's structure and ground state.", "The crystal lies 19 meV per atom above another structure of this formula, one built by analogy with a form of HoNiGe₂, in space group Cmcm.", "Spin–orbit coupling takes the ground state's density of states at the Fermi level from 0.62 to 1.65 per eV per atom. So large a change may come from a sharp peak, and is then unreliable."]}, "run_times": {"this_property": ["r²SCAN single point with independent-particle optics (16 atoms, 225 k-points, 264 bands, k·p interpolation between the k-points): 5.0 min on 4 vCPUs (AMD EPYC)."]}}